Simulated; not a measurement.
{"formula": "KLaCdBr6", "space_group": "P-31c", "property": "relaxed structure and formation energy", "method": {"name": "r²SCAN+rVV10", "program": "dft"}, "notes": ["A learned potential took the relaxation's first steps, and DFT finished it. No distortion of lower symmetry was looked for, except any that an order of spins or orbitals brings, so the crystal may be unstable against one.", "The hull is built from a list of measured and predicted phases of these elements, in the same method. Most of those were relaxed by a learned potential and then loosely by DFT, which in a few left the potential's cell as it was.", "Our list of phases has no other structure of this formula, so none was compared.", "The gap of a halide in r²SCAN+rVV10 is typically 25 to 35% too narrow, by our tests."], "values": {"formation_energy_eV_per_atom": -1.757, "energy_above_hull_meV_per_atom": 71, "cohesive_energy_eV_per_atom": 3.47, "band_gap_eV": 4.06, "gap_is_direct": false, "least_direct_gap_eV": 4.07, "density_g_per_cm3": 3.97, "volume_Å3_per_atom": 35.81, "magnetic_order": "none", "dimensions_of_bonding": 3, "is_polar": false, "nearest_neighbours_Å": {"Cd–Br": 2.78, "La–Br": 2.95, "K–Br": 3.23}, "neighbours": {"K": "6 Br at 3.23 Å [KBr₆ octahedron]", "La": "6 Br at 2.95 Å [LaBr₆ octahedron, angles 81 to 96°]", "Cd": "6 Br at 2.78 Å [CdBr₆ octahedron, angles 87 to 96°]", "Br": "1 Cd at 2.78 Å, 1 La at 2.95 Å and 1 K at 3.23 Å"}, "lowest_mixture_of_other_formulas": [{"formula": "K2LaBr5", "space_group": "Pnma", "share_of_atoms": 0.444, "formation_energy_eV_per_atom": -2.177, "structure_is_from": "the Materials Project"}, {"formula": "CdBr2", "space_group": "P6_3mc", "share_of_atoms": 0.333, "formation_energy_eV_per_atom": -1.048, "structure_is_from": "the Materials Project"}, {"formula": "LaBr3", "space_group": "P6_3/m", "share_of_atoms": 0.222, "formation_energy_eV_per_atom": -2.301, "structure_is_from": "the Materials Project"}], "energy_above_that_mixture_meV_per_atom": 71}, "structure": {"cell": {"a": 7.365, "c": 13.72}, "sites": [["K", "2b", 0, 0, 0], ["La", "2c", "1/3", "2/3", 0.25], ["Cd", "2d", "2/3", "1/3", 0.25], ["Br", "12i", 0.0171, 0.374, 0.6302]], "relaxed_in": "r²SCAN+rVV10", "before_relaxation": {"source": "a calculated one from the Alexandria database", "space_group": "P-31c", "cell": {"a": 7.463, "c": 14.532}, "sites": [["K", "2b", 0, 0, 0], ["La", "2c", "1/3", "2/3", 0.25], ["Cd", "2d", "2/3", "1/3", 0.25], ["Br", "12i", 0.0135, 0.3738, 0.6358]]}}, "notes_on_the_results": {"notes": ["Through its 6 Br, La shares edges with 3 Cd. Through its 6 Br, Cd shares edges with 3 La. That count leaves out K.", "The formation energy is relative to bcc K, double hcp La, hcp Cd and solid Br₂.", "No moments survive from a start with parallel spins.", "The band gap is indirect, from a point near k = (0.39, −0.17, 0.44) to Γ. The least direct gap lies at Γ. Here k is in the reciprocal axes of the conventional cell."], "on_the_method": {"known_error": "On compounds with a large volume per atom in our tests, it missed measured formation enthalpies by 0.06 eV per atom and volumes by 1.7% on average. Its competing phases and elements may have used any of our builds. Put on one zero, their energies agreed within 0.13 meV per atom in nine of ten, but about one magnetic run in fifty ended in another state."}}, "run_times": {"relaxation_and_ground_state": ["The learned potential PET-MAD, first guess at the structure, which DFT may not use (18 atoms): 17 s on 4 vCPUs (AMD EPYC).", "r²SCAN+rVV10 single point (18 atoms, 18 k-points, spin-polarised): 33 s on 4 vCPUs (Intel Xeon).", "r²SCAN+rVV10 relaxation, 2 runs (18 atoms): 8 s (75 k-points, 2 steps) and 13 s (18 k-points, 6 steps) on 16 vCPUs (Intel Xeon).", "r²SCAN+rVV10 single point with band energies, 2 runs (18 atoms, 18 k-points): 16 s (bands at 16 k-points) and 18 s (bands at 29 k-points) on 16 vCPUs (Intel Xeon).", "Together these used 18 vCPU-minutes."]}}